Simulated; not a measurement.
{"formula": "LaTaO4", "space_group": "Cmc2_1", "property": "spin–orbit splittings at the band edges", "method": {"name": "r²SCAN with spin–orbit coupling", "program": "dft", "known_error": "In our tests on 11 semiconductors with no atom heavier than tellurium, r²SCAN's split-off energies were typically 5% under the measured ones (in Carrier and Wei, arXiv:cond-mat/0403409), while its gaps are usually too narrow, and its spin splittings have had only one test against measurement (Sakano et al., arXiv:1205.3005)."}, "notes": ["The bands, and so the gap, were made self-consistent with spin–orbit coupling, with no atom moved.", "Coordinates of k are in the reciprocal axes of the conventional cell.", "The remaining notes are on the crystal's structure and ground state.", "In a wide-gap oxide of Ti, V, Nb, Ta, Mo or W, the gap in r²SCAN is typically 0 to 15% below the measured edge of absorption, by our tests."], "structure": {"cell": {"a": 3.952, "b": 14.714, "c": 5.648}, "sites": [["La", "4a", 0, 0.1712, 0], ["Ta", "4a", 0, 0.4149, 0.047], ["O", "4a", 0, 0.0865, 0.5798], ["O", "4a", 0, 0.301, 0.2534], ["O", "4a", 0, 0.3368, 0.78], ["O", "4a", 0, 0.4693, 0.3898]], "relaxed_in": "r²SCAN", "starting_structure": "a measured one from the Crystallography Open Database"}, "values": {"r²SCAN_gap_without_the_coupling_eV": 3.88, "r²SCAN_gap_with_the_coupling_eV": 3.81, "valence_top_at": "near k = (0.44, 0.01, 0)", "conduction_bottom_at": "near k = (0.04, 0.01, 0)", "valence_spin_splitting_meV": 12, "conduction_spin_splitting_meV": 52, "conduction_spin_splitting_coefficient_α_eV_Å": 0.46}, "ground_state": {"method": "r²SCAN", "program": "dft", "energy_above_hull_meV_per_atom": 0, "magnetic_order": "none"}, "notes_on_the_results": {"notes": ["Without the coupling, neither edge is a threefold level that lies clear of the other bands, so no split-off energy is given.", "Spins at the valence edge: the band's two branches lie 12 meV apart, with their spins along [0 1 0]. The edge is a valley away from the k-points at which time reversal makes them meet, so it has no Rashba coefficient.", "Spins at the conduction edge: the band's two branches lie 52 meV apart. The edge lies 0.058 Å⁻¹ from Γ, where time reversal makes them meet, and 14 meV lower than the band there. Near Γ they part by 2αk, with a linear coefficient α of 0.46 eV Å along [1 0 0], 0.19 along [0 1 0], and next to nothing at right angles to both. The spins circle round the point at right angles to k, in Rashba's pattern. Their component along any one axis makes up at most 77% of their squared length, with each direction of k weighted by its splitting squared."]}, "run_times": {"this_property": ["r²SCAN+SOC single point with band energies (12 atoms, 48 k-points, with a search for the band edges): 3.5 min on 16 vCPUs (Intel Xeon)."]}}